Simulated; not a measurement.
{"formula": "BaSrV4N8", "space_group": "P-31m", "property": "dielectric response", "method": {"name": "r²SCAN perturbation theory, at 0 K", "program": "dft", "known_error": "In our tests against measurements, in r²SCAN, electronic permittivities over 5, in transition metals' compounds, were typically 16% too high (12 crystals), and static ones under 20 in those compounds were 13% off (10, mostly measured at room temperature)."}, "notes": ["The indices and the reflectance, at normal incidence, hold well below the gap and above the vibrations, and the polarisability is by Clausius and Mossotti's relation. A single permittivity is a mean over directions, and the single index and the reflectance follow from the mean electronic permittivity. The principal indices are listed lowest first, and the birefringence is their spread.", "Tensors have x along a and y in the plane of a and b, and a Born tensor is that of the atom at its site's listed position, with a row for each direction of the field. An element's sites are numbered in the structure's order.", "The listed frequencies are harmonic, at Γ and transverse, with each degenerate set given once. Stability away from Γ wasn't calculated.", "The remaining notes are on the crystal's structure and ground state.", "The gap in r²SCAN is typically 20 to 30% too narrow, by our tests."], "caution": "Some of these results are doubtful; see the notes after them.", "structure": {"cell": {"a": 5.441, "c": 8.06}, "sites": [["Ba", "1a", 0, 0, 0], ["Sr", "1b", 0, 0, 0.5], ["V", "4h", "1/3", "2/3", 0.2211], ["N", "2c", "1/3", "2/3", 0], ["N", "6k", 0.3668, 0, 0.2833]], "relaxed_in": "r²SCAN", "starting_structure": "a calculated one, made by putting other elements into a structure from the Materials Project or the Crystallography Open Database and relaxing it with the learned potential PET-OMat"}, "values": {"static_permittivity": 18.1, "electronic_permittivity": 7.61, "ionic_permittivity": 10.5, "refractive_index": 2.76, "principal_refractive_indices": [2.323, 2.952, 2.952], "birefringence": 0.629, "reflectance_below_the_gap": 0.219, "electronic_polarisability_Å3_per_formula_unit": 33.9, "static_permittivity_tensor": [[21.7, 0, 0], [0, 21.7, 0], [0, 0, 11.0]], "electronic_permittivity_tensor": [[8.72, 0, 0], [0, 8.72, 0], [0, 0, 5.4]], "born_charges_e": [{"site": "Ba", "mean": 2.48, "tensor": [[3.32, 0, 0], [0, 3.32, 0], [0, 0, 0.78]]}, {"site": "Sr", "mean": 3.25, "tensor": [[2.49, 0, 0], [0, 2.49, 0], [0, 0, 4.79]]}, {"site": "V", "mean": 4.68, "tensor": [[5.63, 1.53, 0], [-1.53, 5.63, 0], [0, 0, 2.76]]}, {"site": "N1", "mean": -1.86, "tensor": [[-1.09, 0, 0], [0, -1.09, 0], [0, 0, -3.42]]}, {"site": "N2", "mean": -3.45, "tensor": [[-1.56, 0, 0.35], [0, -7.17, 0], [0.72, 0, -1.63]]}], "infrared_active_frequencies_cm-1": [93, 117, 125, 157, 242, 305, 342, 377, 567, 621, 665, 991], "permittivity_that_each_adds": [0.53, 0.1, 2.71, 1.19, 0.0, 0.04, 0.01, 0.01, 0.41, 1.98, 3.38, 0.15], "other_optical_frequencies_cm-1": [124, 224, 227, 285, 348, 411, 429, 439, 579, 616, 657, 675, 901, 968], "highest_polar_longitudinal_frequency_cm-1": 1035}, "ground_state": {"method": "r²SCAN", "program": "dft", "energy_above_hull_meV_per_atom": 0, "magnetic_order": "none"}, "notes_on_the_results": {"notes": ["The k-mesh may be coarse for the vibrations. It wasn't refined further, since a small error in their forces would change the static permittivity by under 4%.", "Of the 10.5 that the ions add to the mean permittivity, 3.38 comes from the vibration at 665 cm⁻¹ (kinetic energy 66% N and 34% V), 2.71 from that at 125 cm⁻¹ (42% Sr, 22% V, 19% N and 18% Ba) and 1.98 from that at 621 cm⁻¹ (71% N and 29% V). The lowest vibration that adds 0.1 or more is at 93 cm⁻¹ (57% Ba and 40% Sr), and adds 0.53. The polar vibrations' mean frequency, weighted by what each adds and taken over inverse squares, is 185 cm⁻¹.", "The lowest optical vibration's kinetic energy is 57% Ba and 40% Sr, and the highest one's 90% N and 10% V.", "The structure's symmetry forbids piezoelectricity."]}, "run_times": {"this_property": ["r²SCAN DFPT Γ-point phonons, permittivity and Born charges with their ground state (14 atoms, 81 k-points, further k-points of its own for the field's response): 1.9 min on 4 vCPUs (AMD EPYC)."]}}